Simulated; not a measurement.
{"formula": "Al2SeS2", "space_group": "I4_1md", "property": "phonon spectrum", "method": {"name": "harmonic phonons by finite displacements in r²SCAN+rVV10", "program": "The DFT code for the forces and phonopy 4.13 for the interpolation, with our own scripts for the force constants and sums", "known_error": "In our tests of r²SCAN on insulators without moments, the highest optical frequency at Γ, without any longitudinal shift, was typically 1.3% from the measured one (91 crystals) and the entropy at 298 K 1.2% (62), with nine in ten within about 6 and 4%, but one soft polar mode was 30% too low."}, "notes": ["The force constants are from frozen waves at 4 distinct wavevectors, on a superlattice that is at least 13 Å across.", "The LO–TO splitting is from Born charges and ε∞ found by perturbation theory with r²SCAN.", "The optical frequencies at Γ are without the shift of the longitudinal modes.", "The sums over the modes are given whether or not the crystal survives to each temperature, and leave out anharmonicity and thermal expansion.", "An instability between the calculated wavevectors could be missed, as could a weak one to a uniform strain.", "The Debye temperature is that of a Debye spectrum with the same mean frequency, and can lie far from the usual one, which rests on the sound waves.", "The dispersion's lines are in the reciprocal axes of the conventional cell, and run from Γ up to the wave that doubles the primitive cell. A point with * is interpolated, which is least sure for the lowest branches, and can make a real mode imaginary. At ζ = 0 the longitudinal modes have their shift for that direction.", "Wavevectors q are in the reciprocal axes of the conventional cell.", "The remaining notes are on the crystal's structure and ground state.", "The gap in r²SCAN+rVV10 is typically 20 to 30% too narrow, by our tests."], "structure": {"cell": {"a": 6.825, "c": 10.322}, "sites": [["Al", "8b", 0, 0.2252, 0], ["Se", "4a", 0, 0, 0.6149], ["S", "8b", 0, 0.253, 0.219]], "relaxed_in": "r²SCAN+rVV10", "starting_structure": "a calculated one, made by putting other elements into a structure from the Materials Project or the Crystallography Open Database and relaxing it with the learned potential PET-OMat"}, "values": {"has_imaginary_modes": false, "highest_frequency_cm-1": 528, "optical_frequencies_at_gamma_cm-1": [67, 67, 95, 101, 101, 106, 152, 152, 170, 181, 263, 282, 282, 288, 336, 336, 346, 370, 370, 414, 416, 416, 451, 451, 456, 471, 509], "highest_longitudinal_frequency_at_gamma_cm-1": 528, "frequencies_at_zone_boundary_cm-1": {"q = (1/2, 0, 1/2)": [41, 54, 58, 61, 84, 96, 118, 124, 128, 162, 173, 175, 208, 232, 256, 272, 295, 330, 336, 337, 375, 398, 418, 420, 439, 445, 455, 461, 471, 508], "q = (1/2, 1/2, 0)": [46, 46, 71, 71, 99, 99, 122, 122, 157, 157, 182, 182, 209, 209, 253, 253, 306, 306, 338, 338, 395, 395, 427, 427, 444, 444, 455, 455, 485, 485], "q = (0, 0, 1)": [48, 48, 63, 63, 94, 94, 112, 112, 152, 152, 182, 182, 236, 236, 264, 264, 309, 309, 334, 334, 381, 381, 416, 416, 433, 433, 469, 469, 482, 482]}, "dispersion_cm-1": {"(ζ, 0, 0)": {"ζ = 0": [0, 0, 0, 67, 68, 95, 101, 103, 106, 152, 153, 170, 181, 263, 282, 282, 288, 336, 336, 346, 370, 414, 415, 416, 418, 451, 456, 471, 480, 509], "ζ = 1/2*": [46, 55, 58, 61, 88, 107, 116, 121, 129, 155, 172, 176, 193, 242, 255, 273, 297, 330, 335, 337, 376, 401, 418, 420, 435, 445, 449, 468, 487, 492], "ζ = 1": [48, 48, 63, 63, 94, 94, 112, 112, 152, 152, 182, 182, 236, 236, 264, 264, 309, 309, 334, 334, 381, 381, 416, 416, 433, 433, 469, 469, 482, 482]}, "(ζ, ζ, 0)": {"ζ = 0": [0, 0, 0, 67, 68, 95, 101, 103, 106, 152, 153, 170, 181, 263, 282, 282, 288, 336, 336, 346, 370, 414, 415, 416, 418, 451, 456, 471, 480, 509], "ζ = 1/4*": [37, 48, 52, 72, 86, 96, 105, 116, 128, 159, 166, 174, 180, 250, 257, 272, 298, 330, 337, 339, 382, 403, 420, 421, 431, 444, 458, 469, 477, 500], "ζ = 1/2": [46, 46, 71, 71, 99, 99, 122, 122, 157, 157, 182, 182, 209, 209, 253, 253, 306, 306, 338, 338, 395, 395, 427, 427, 444, 444, 455, 455, 485, 485]}, "(0, 0, ζ)": {"ζ = 0": [0, 0, 0, 67, 67, 95, 101, 101, 106, 152, 152, 176, 181, 263, 282, 282, 291, 336, 336, 346, 370, 370, 416, 416, 451, 451, 453, 456, 471, 528], "ζ = 1/2*": [38, 38, 65, 68, 68, 102, 103, 103, 116, 167, 167, 175, 200, 256, 274, 274, 293, 335, 335, 336, 375, 375, 415, 415, 443, 443, 457, 458, 476, 513], "ζ = 1": [48, 48, 63, 63, 94, 94, 112, 112, 152, 152, 182, 182, 236, 236, 264, 264, 309, 309, 334, 334, 381, 381, 416, 416, 433, 433, 469, 469, 482, 482]}}, "density_of_states": {"bin_width_cm-1": 40, "percent_of_modes": [1, 13, 11, 7, 9, 4, 8, 4, 9, 6, 10, 13, 4, 0]}, "mean_frequency_cm-1": 265, "mean_frequency_by_element_cm-1": {"Al": 323, "Se": 126, "S": 275}, "debye_temperature_of_the_mean_frequency_K": 507, "widest_gap_cm-1": 24, "branch_groups": [{"branches": 20, "range_cm-1": [0, 346], "kinetic_energy_percent": {"S": 43, "Se": 29, "Al": 29}}, {"branches": 10, "range_cm-1": [370, 528], "kinetic_energy_percent": {"Al": 63, "S": 35}}], "zero_point_energy_meV_per_atom": 49.2, "vibrational_free_energy_meV_per_atom": {"50 K": 49, "100 K": 46, "200 K": 31, "298 K": 8, "600 K": -102, "1000 K": -305}, "vibrational_entropy_J_per_K_mol_atoms": {"50 K": 3.1, "100 K": 8.6, "200 K": 18.5, "298 K": 26.4, "600 K": 42.4, "1000 K": 54.8}, "isochoric_heat_capacity_J_per_K_mol_atoms": {"50 K": 5.3, "100 K": 10.8, "200 K": 18.0, "298 K": 21.2, "600 K": 23.9, "1000 K": 24.6}, "isochoric_specific_heat_at_298_K_J_per_g_K": 0.538, "mean_on_site_force_constant_N_per_m": {"Al": 199, "Se": 123, "S": 173}, "rms_displacement_along_one_axis_at_298_K_Å": {"Al": 0.105, "Se": 0.137, "S": 0.103}, "rms_displacement_along_one_axis_at_0_K_Å": {"Al": 0.054, "Se": 0.052, "S": 0.052}, "rms_displacement_by_axis_at_298_K_Å": {"Al": {"c": 0.108, "perpendicular to c": 0.104}, "Se": {"c": 0.117, "perpendicular to c": 0.147}, "S": {"c": 0.105, "perpendicular to c": 0.102}}}, "ground_state": {"method": "r²SCAN+rVV10", "program": "dft", "energy_above_hull_meV_per_atom": 20, "magnetic_order": "none"}, "notes_on_the_results": {"notes": ["The zone's boundary is listed only where a wave doubles the cell. The softest mode there has 62% of its kinetic energy on Se, 21% on S and 17% on Al, and moves the atoms mostly perpendicular to c. Se moves furthest."]}, "run_times": {"this_property": ["r²SCAN+rVV10 single point, 11 runs (10 atoms, 4×4×4 k-mesh): 13 to 20 s each on 4 vCPUs (AMD EPYC), summing to 3.3 min.", "r²SCAN+rVV10 single point, 31 runs (20 atoms, 32 k-points): 6 to 16 s each on 16 vCPUs, summing to 5.3 min.", "r²SCAN DFPT permittivity and Born charges with their ground state (10 atoms, 75 k-points, further k-points of its own for the field's response): 31 s on 4 vCPUs (Intel Xeon 6975P-C).", "phonopy, phonon spectrum and thermal properties from given force constants (10 atoms): 3 s on 4 vCPUs (AMD EPYC).", "phonopy, phonon density of states from given force constants (10 atoms): 2 s on 4 vCPUs (AMD EPYC).", "phonopy, phonon dispersion from given force constants (10 atoms): 2 s on 4 vCPUs (AMD EPYC).", "Together these used 1.7 vCPU-hours."]}}